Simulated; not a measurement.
{"material": "Fm-3m TbTe(100) on P-3m1 Ag₂F(01-11)", "family": "joints between two conductors", "design": {"substrate": "Ag2F", "film": "TbTe", "fit": 1}, "method": "One abrupt interface between two stoichiometric slabs in vacuum, at 0 K, with the film strained to the substrate. Indices are on the axes of each space group's standard setting. Each crystal was relaxed beforehand in r²SCAN+rVV10 in VASP. The learned potential PET-MAD ranked its faces and endings, and with D3 chose the arrangement, and but for magnetic metals and some other magnets set the film's thinning and inner displacements and each slab's far face, which DFT holds as they are. r²SCAN+rVV10 in our DFT code (PAW, 480 eV, dipole correction) relaxed up to 6 Å on each side of the interface, and the same atoms of each slab alone, for up to three pairs of endings. The values are those of the pair with the highest work of separation less the cost of its two cuts, which is the potential's less what the bare slabs gain in DFT.", "check_against_measurements": {"summary": "The works were compared with published values for 30 pairs. The 6 pairs of solid elements, whose values rest on estimated surface energies, were 0.27 J/m² off (root mean square), but the 24 of a metal on a carbide, nitride or boride, mostly measured as liquid drops and then raised by 28% (the median by which the solid metals' calculated surface energies exceed their liquids' measured surface tensions), were 1.3 J/m² too high on average, and their differences hardly beat predicting none (1.15 against 1.26 J/m²). The work functions of 41 faces, nearly all of elements, were 0.31 eV off, and 0.11 eV too low on average. Works between other compounds, and the distance, are unchecked. About a fifth of the library was added after this comparison: most of its magnets, ordered alloys and semimetals, every crystal of over 24 atoms, and those with Pr, Nd or a noble gas.", "properties": {"work of separation": {"bar": "missed, with an error in a change of 1.18 J/m², against a bar of 0.45 and 1.44 for predicting no change", "least_change_taken_as_resolved": "1.45 J/m²"}, "contact potential": {"bar": "missed, with an error in a change of 0.41 eV, against a bar of 0.30 and 0.82 for predicting no change", "least_change_taken_as_resolved": "0.45 eV"}}}, "known_limit": "Where our DFT code holds a lanthanide's 4f shell in the core, it uses pslibrary's PAW files with an added f projector. That projector was set by agreement with VASP, so a repeat in VASP isn't wholly independent.", "warnings": ["The 4f electrons of Tb are held in the core, as for a trivalent atom, by pslibrary's PAW files with an added f projector that was set by agreement with VASP.", "Nothing tests how far the two crystals would react in time, or whether this interface could be grown. Other faces, endings or oxygen contents can give very different values."], "caution": "Some of these results are doubtful; see the notes after them.", "substrate": {"formula": "Ag2F", "space_group": "P-3m1", "lattice_lengths_A": [2.97, 2.97, 5.714], "face": "(01-11)", "cells_in_the_ending": 1, "outer_planes_before_relaxing": "Ag₂F, Ag₂F at 2.4 Å", "on_the_relaxed_bare_face": "each element's outermost atom lies at a depth of 0.0 Å for F and 0.1 Å for Ag", "bare_work_function_eV": 4.69}, "film": {"formula": "TbTe", "space_group": "Fm-3m", "lattice_lengths_A": [6.145, 6.145, 6.145], "face": "(100)", "cells_in_the_ending": 1, "outer_planes_before_relaxing": "TbTe, TbTe at 3.1 Å", "on_the_relaxed_bare_face": "each element's outermost atom lies at a depth of 0.0 Å for Te and 0.7 Å for Tb", "note": "The lattice lengths are the unstrained crystal's, and the bare levels the strained film's.", "bare_work_function_eV": 3.38}, "fit": "6 cells of TbTe(100) on 6 of Ag₂F(01-11), with [01-3] along [5-1-4-3], in 111.7 Å² and 138 atoms; the film is strained by +0.0% and −1.4% in the plane and +0.4% along its normal", "values": {"work_of_separation_J_per_m2": 2.07, "shortest_distance_across_A": 2.0, "contact_potential_eV": -1.31}, "standard_errors": {}, "definitions": {"work_of_separation_J_per_m2": "The energy to part the interface into two relaxed slabs, with the film still strained.", "shortest_distance_across_A": "The shortest distance between an atom of the substrate and one of the film.", "contact_potential_eV": "The film's work function less the substrate's, on the bare faces that join."}, "search": ["the learned potential PET-MAD, with D3's dispersion, relaxed 32 placings, and has a work of separation of 1.94 J/m² for this one", "Ag₂F ends, before relaxing and in one cell of its face, in Ag₂F, Ag₂F at 2.4 Å", "TbTe ends, before relaxing and in one cell of its face, in TbTe, TbTe at 3.1 Å", "the potential has no spin, and was given Y in place of Tb"], "other_endings": [], "bonding": "shortest distance across 2.00 Å (Tb–F, the film's atom first); contacts within 1.17 times their covalent radii and 0.7 Å of both atoms' shortest: Tb–F 8.1 per nm² at 2.00–2.22 Å", "structure": {"cell_A": [[7.425, 6.266, 0.0], [-10.394, 6.266, 0.0], [0.0, 0.0, 38.4]], "symbols": "Ag F Ag Ag F Ag Ag F Ag Ag F Ag Ag F Ag Ag F Ag Ag F Ag Ag F Ag Ag F Ag Ag F Ag Ag F Ag Ag F Ag Ag F Ag Ag F Ag Ag F Ag Ag F Ag Ag F Ag Ag F Ag Ag F Ag Ag F Ag Ag F Ag Ag F Ag Ag F Ag Ag F Ag Ag F Ag Ag F Ag Ag F Ag Ag F Ag Ag F Ag Ag F Ag Tb Te Tb Te Tb Te Tb Te Tb Te Tb Te Tb Te Tb Te Tb Te Tb Te Tb Te Tb Te Tb Te Tb Te Tb Te Tb Te Tb Te Tb Te Tb Te Tb Te Tb Te Tb Te Tb Te Tb Te", "substrate_atoms": 90, "positions_from_the_learned_potential_A": [[4.46, 6.08, 7.69], [-4.45, 10.41, 7.54], [-5.95, 8.5, 7.77], [5.94, 5.1, 10.0], [-5.93, 9.47, 10.09], [-4.46, 7.5, 10.13], [4.45, 4.06, 12.35], [-4.45, 8.38, 12.42], [-5.94, 6.43, 12.48], [-4.45, 9.43, 14.66], [-6.06, 7.37, 14.65], [4.43, 5.54, 14.76], [-5.0, 7.48, 16.72], [-6.56, 7.63, 19.0], [-3.64, 9.85, 17.29], [-2.97, 12.35, 7.69], [-1.48, 10.41, 7.54], [-2.98, 8.5, 7.77], [-1.48, 11.37, 10.0], [-2.96, 9.47, 10.09], [-1.49, 7.5, 10.13], [-2.97, 10.33, 12.35], [-1.48, 8.38, 12.42], [-2.97, 6.43, 12.48], [-1.48, 9.29, 14.64], [-2.93, 7.42, 14.71], [-2.95, 11.7, 15.06], [-2.21, 7.45, 17.22], [-4.05, 6.16, 19.21], [-1.01, 10.19, 17.21], [-7.42, 6.08, 7.69], [-5.94, 4.15, 7.54], [-0.01, 8.5, 7.77], [-5.94, 5.1, 10.0], [0.0, 9.47, 10.09], [1.48, 7.5, 10.13], [0.0, 10.33, 12.35], [1.48, 8.38, 12.42], [-0.0, 6.43, 12.48], [1.56, 9.35, 14.66], [0.32, 7.28, 14.63], [-7.47, 5.4, 14.96], [0.5, 7.93, 16.84], [0.68, 6.74, 19.28], [-5.8, 4.43, 17.24], [1.49, 6.08, 7.69], [2.97, 4.15, 7.54], [1.48, 2.23, 7.77], [2.97, 5.1, 10.0], [1.49, 3.2, 10.09], [-7.43, 7.5, 10.13], [1.48, 4.06, 12.35], [-7.42, 8.38, 12.42], [-8.91, 6.43, 12.48], [3.02, 3.01, 14.65], [-8.99, 7.32, 15.01], [1.54, 5.28, 14.94], [1.42, 3.2, 16.87], [0.7, 1.18, 18.32], [4.1, 4.06, 17.09], [-4.45, 6.08, 7.69], [-2.97, 4.15, 7.54], [2.96, 8.5, 7.77], [-2.97, 5.1, 10.0], [-4.45, 3.2, 10.09], [4.45, 7.5, 10.13], [-4.45, 4.06, 12.35], [-2.97, 2.11, 12.42], [2.97, 6.43, 12.48], [-3.01, 2.97, 14.72], [2.93, 6.28, 16.73], [-4.46, 5.43, 14.8], [3.23, 8.41, 17.39], [1.41, 4.19, 19.02], [-3.05, 4.62, 17.02], [-1.48, 6.08, 7.69], [0.0, 4.15, 7.54], [-1.49, 2.23, 7.77], [0.0, 5.1, 10.0], [-1.48, 3.2, 10.09], [-0.01, 1.24, 10.13], [-1.48, 4.06, 12.35], [-0.0, 2.11, 12.42], [5.94, 6.43, 12.48], [-0.09, 2.95, 14.65], [-1.65, 1.06, 15.37], [-1.45, 5.39, 14.8], [-1.35, 2.52, 17.35], [5.23, 6.34, 18.73], [-0.44, 5.27, 17.36], [2.55, 7.76, 30.17], [0.95, 5.15, 30.86], [0.95, 5.14, 27.75], [2.55, 7.76, 27.22], [2.62, 7.78, 24.24], [0.99, 5.16, 24.19], [1.03, 5.19, 20.76], [2.73, 7.86, 21.22], [-2.64, 10.89, 30.17], [-4.25, 8.28, 30.86], [-4.25, 8.27, 27.75], [-2.64, 10.89, 27.22], [-2.58, 10.85, 24.05], [-4.24, 8.26, 24.4], [-4.53, 8.18, 19.71], [-2.6, 10.66, 20.88], [-5.86, 5.67, 30.17], [-0.04, 9.32, 30.86], [-0.04, 9.32, 27.75], [-5.86, 5.67, 27.22], [-5.88, 5.63, 24.15], [-0.02, 9.28, 24.47], [0.03, 8.81, 19.7], [-6.18, 5.15, 21.2], [-1.65, 6.71, 30.17], [-3.26, 4.1, 30.86], [-3.26, 4.1, 27.75], [-1.65, 6.71, 27.22], [-1.65, 6.71, 24.23], [-3.25, 4.12, 24.44], [-3.4, 4.24, 19.99], [-1.8, 6.75, 21.25], [-0.66, 2.54, 30.17], [5.15, 6.19, 30.86], [5.15, 6.19, 27.75], [-0.66, 2.53, 27.22], [-0.65, 2.56, 24.13], [5.23, 6.19, 24.28], [5.33, 6.24, 20.74], [-0.84, 2.73, 21.12], [3.54, 3.58, 30.17], [-8.46, 7.23, 30.86], [-8.46, 7.23, 27.75], [3.54, 3.58, 27.22], [3.6, 3.56, 24.2], [-8.46, 7.23, 24.38], [-8.18, 6.25, 18.95], [3.73, 3.68, 21.23]], "relaxed_positions_A": [[4.46, 6.08, 7.69], [-4.45, 10.41, 7.54], [-5.95, 8.5, 7.77], [5.94, 5.1, 10.0], [-5.93, 9.47, 10.09], [-4.46, 7.5, 10.13], [4.45, 4.06, 12.35], [-4.45, 8.38, 12.42], [-5.94, 6.43, 12.48], [-4.51, 9.44, 14.63], [-6.02, 7.38, 14.67], [4.42, 5.55, 14.82], [-4.78, 7.38, 16.72], [-6.49, 7.56, 19.12], [-3.48, 9.9, 17.16], [-2.97, 12.35, 7.69], [-1.48, 10.41, 7.54], [-2.98, 8.5, 7.77], [-1.48, 11.37, 10.0], [-2.96, 9.47, 10.09], [-1.49, 7.5, 10.13], [-2.97, 10.33, 12.35], [-1.48, 8.38, 12.42], [-2.97, 6.43, 12.48], [-1.52, 9.33, 14.65], [-2.98, 7.48, 14.7], [-2.99, 11.73, 14.94], [-2.0, 7.53, 17.27], [-4.05, 6.13, 19.51], [-0.84, 10.11, 17.2], [-7.42, 6.08, 7.69], [-5.94, 4.15, 7.54], [-0.01, 8.5, 7.77], [-5.94, 5.1, 10.0], [0.0, 9.47, 10.09], [1.48, 7.5, 10.13], [0.0, 10.33, 12.35], [1.48, 8.38, 12.42], [0.0, 6.43, 12.48], [1.48, 9.4, 14.64], [0.11, 7.38, 14.62], [-7.47, 5.44, 14.99], [0.77, 7.86, 16.81], [0.84, 6.5, 19.25], [-5.75, 4.66, 17.2], [1.49, 6.08, 7.69], [2.97, 4.15, 7.54], [1.48, 2.23, 7.77], [2.97, 5.1, 10.0], [1.49, 3.2, 10.09], [-7.43, 7.5, 10.13], [1.48, 4.06, 12.35], [-7.42, 8.38, 12.42], [-8.91, 6.43, 12.48], [2.96, 3.02, 14.63], [-8.97, 7.32, 14.8], [1.53, 5.34, 14.93], [1.49, 3.21, 16.91], [0.72, 1.07, 18.29], [4.22, 3.69, 16.99], [-4.45, 6.08, 7.69], [-2.97, 4.15, 7.54], [2.96, 8.5, 7.77], [-2.97, 5.1, 10.0], [-4.45, 3.2, 10.09], [4.45, 7.5, 10.13], [-4.45, 4.06, 12.35], [-2.97, 2.11, 12.42], [2.97, 6.43, 12.48], [-3.03, 2.95, 14.81], [2.95, 7.33, 15.67], [-4.42, 5.4, 14.75], [3.26, 8.69, 17.73], [1.49, 3.92, 19.12], [-3.01, 4.88, 17.1], [-1.48, 6.08, 7.69], [0.0, 4.15, 7.54], [-1.49, 2.23, 7.77], [0.0, 5.1, 10.0], [-1.48, 3.2, 10.09], [-0.01, 1.24, 10.13], [-1.48, 4.06, 12.35], [0.0, 2.11, 12.42], [5.94, 6.43, 12.48], [-0.08, 3.02, 14.7], [-1.49, 1.12, 15.38], [-1.51, 5.41, 14.76], [-1.4, 2.67, 17.34], [5.07, 6.12, 18.47], [-0.29, 5.27, 17.21], [2.61, 7.65, 30.21], [1.0, 5.04, 30.89], [1.0, 5.04, 27.78], [2.61, 7.65, 27.25], [2.62, 7.71, 24.26], [1.02, 5.06, 24.28], [1.13, 5.02, 20.8], [2.84, 7.71, 21.26], [-2.59, 10.79, 30.21], [-4.2, 8.18, 30.89], [-4.2, 8.17, 27.78], [-2.59, 10.79, 27.25], [-2.58, 10.77, 24.08], [-4.2, 8.16, 24.44], [-4.43, 8.22, 19.55], [-2.59, 10.63, 20.93], [-5.81, 5.57, 30.21], [0.01, 9.22, 30.89], [0.01, 9.22, 27.78], [-5.81, 5.56, 27.25], [-5.85, 5.53, 24.14], [-0.01, 9.21, 24.55], [0.22, 8.6, 19.61], [-6.23, 4.87, 21.26], [-1.6, 6.61, 30.21], [-3.21, 4.0, 30.89], [-3.21, 3.99, 27.78], [-1.6, 6.61, 27.25], [-1.61, 6.63, 24.23], [-3.22, 4.03, 24.45], [-3.36, 4.18, 20.15], [-1.61, 6.67, 21.26], [-0.61, 2.43, 30.21], [5.21, 6.09, 30.89], [5.21, 6.08, 27.78], [-0.61, 2.43, 27.25], [-0.63, 2.45, 24.18], [5.23, 6.1, 24.42], [5.38, 6.18, 20.44], [-0.78, 2.6, 21.17], [3.6, 3.48, 30.21], [-8.4, 7.13, 30.89], [-8.4, 7.13, 27.78], [3.6, 3.48, 27.25], [3.63, 3.47, 24.22], [-8.43, 7.13, 24.4], [-8.14, 6.18, 19.0], [3.88, 3.63, 21.28]], "largest_force_eV_per_A": 0.065}, "notes_on_the_results": {"warnings": ["The joined cell has rearranged, moving an atom of F in Ag₂F by 3.2 Å and an atom of Tb in TbTe by 2.4 Å, and another search could end elsewhere.", "The crystals have begun to react or mix, and the values include that. These atoms have lost at least half of their shortest bonds to their own crystal, and are bonded to the other: 6 F of Ag₂F (from Ag to Tb) and 1 Tb of TbTe (from Te to F)."]}, "run_times": ["structure search with the learned potential PET-MAD and D3 (138 atoms): 537 s on 16 vCPUs (AMD EPYC).", "r²SCAN+rVV10 relaxation of a slab in our DFT code, 3 runs (48 to 138 atoms): 29 to 915 s each on 16 vCPUs (AMD EPYC, Intel Xeon).", "r²SCAN+rVV10 single point of a slab in our DFT code, 3 runs (48 to 138 atoms): 71 to 691 s each on 16 vCPUs (Intel Xeon)."]}